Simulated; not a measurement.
{"formula": "NbRu4Ga3", "space_group": "Pmmm", "property": "orbital make-up of the electronic states", "method": {"name": "r²SCAN, with Löwdin's projections of the states", "program": "our DFT code", "known_error": "In our tests on 61 crystals, our DFT code and VASP agreed within 0.05 eV on a centre and 1 point on a share nine times in ten, but another choice of orbitals often changes a share by 10 to 60% of itself, and typically moves a centre by 0.1 eV, or by 0.3 for an early metal's d and 0.7 for a metal's p."}, "notes": ["Our DFT code projects the states on free atoms' orbitals, made orthogonal by Löwdin's method, and our own script averages over energy, so counts and shares are approximate.", "A shell's centre is the mean energy of the middle 80% of its filled states, over all its element's atoms, and its marks are the means around their 10% and 90% points. Its count includes its share of the bonds, so a formally empty shell has one too.", "Energies are from the Fermi level, and states are counted down to −12 eV, or −17 for Nb 4d, Ga 4s and Ga 4p. A shell may have gaps between its marks, so its centre is a mean and needn't be a level. Weight in a distant band can pull a mark far out, and the centre too.", "Densities of states are of both spins, and are converged to about 5%, except beside narrow peaks and in dips. Those at the Fermi level are averaged over about 0.1 eV, so beside a steep edge they take in its tail.", "The rest of the states lies in shells that aren't named, such as most elements' outer s, or in no orbital, as between the atoms. Most metals' empty p shells aren't projected on, so their neighbours' counts and shares take in part of that weight."], "values": {"filled_shells": {"Nb 4d": {"electrons_per_atom": 3.9, "centre_eV": -3.55, "lower_mark_eV": -5.6, "upper_mark_eV": -1.6}, "Ru 4d": {"electrons_per_atom": 7.4, "centre_eV": -2.39, "lower_mark_eV": -4.9, "upper_mark_eV": -0.6}, "Ga 4s": {"electrons_per_atom": 1.0, "centre_eV": -7.51, "lower_mark_eV": -9.4, "upper_mark_eV": -4.2}, "Ga 4p": {"electrons_per_atom": 2.1, "centre_eV": -3.86, "lower_mark_eV": -7.5, "upper_mark_eV": -1.2}}, "states_at_the_fermi_level_per_eV_per_atom": 0.46, "mean_states_per_eV_per_atom_in_ranges_from_the_fermi_level": {"−1.5 to 0 eV": 0.99, "−0.3 to 0 eV": 0.68, "0 to 0.3 eV": 0.4, "0 to 1.5 eV": 0.33}, "shares_at_the_fermi_level_percent": {"Ru 4d": 70, "Ga 4p": 13, "Nb 4d": 8, "Ga 4s": 1, "the rest": 8}, "states_at_the_fermi_level_per_eV_per_atom_of_its_element": {"Nb 4d": 0.28, "Ru 4d": 0.64, "Ga 4s": 0.016, "Ga 4p": 0.16}}, "structure": {"cell": {"a": 3.099, "b": 4.289, "c": 8.468}, "sites": [["Nb", "1a", 0, 0, 0], ["Ru", "1f", 0.5, 0.5, 0], ["Ru", "1h", 0.5, 0.5, 0.5], ["Ru", "2s", 0.5, 0, 0.2512], ["Ga", "1c", 0, 0, 0.5], ["Ga", "2r", 0, 0.5, 0.2526]], "relaxed_in": "r²SCAN", "starting_structure": "a calculated one from the Alexandria database"}, "ground_state": {"method": "r²SCAN", "program": "our DFT code", "energy_above_hull_meV_per_atom": 53, "magnetic_order": "none"}, "notes_on_the_results": {"notes": ["Within 1.5 eV of the Fermi level the density of states, per eV and atom and averaged over about 0.1 eV, is highest (1.27) at −1.40 eV. Within 1.5 eV of the Fermi level it is lowest (0.19) at +0.80 eV."]}, "run_times": {"this_property": ["Our DFT code, r²SCAN single point with density of states (8 atoms, 440 k-points, 2,520-point k-mesh for the density of states): 21 s on 16 vCPUs (AMD EPYC)."]}}